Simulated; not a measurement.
{"series": "Ions by the loss of X from Al(vinyl)X, in the gas", "what_changes": "the ligand X", "about": "These values are gathered from the members' own records, and the series may have further members that aren't given here. A pair of members is compared in the methods that have both. The methods disagree on it if two put it in opposite orders, each by more than any stated margin, and it's otherwise too close to tell if one is within that margin. Signs are counted likewise. A percentage is null where the mean size is within the margin. Agreement between methods doesn't show that they're right.", "quantities": [{"quantity": "the threshold at 0 K of dissociative attachment, with the electron on what is lost, in eV", "methods_and_checks": ["A threshold is the least energy that an electron has to bring for the parts at rest, with no barrier or resonance calculated, and a negative one means that the step gives out energy. Single points in PySCF, in a triple-zeta basis with diffuse functions (quadruple zeta for CCSD(T)), on ωB97X-D3(BJ) structures, with a shared spin–orbit shift and, unless the value is vertical, zero-point energy. A member may never have been made. Each ion has the lowest form that any start reached. Other isomers weren't searched for, and may lie lower. Thresholds of attachment aren't checked against measurements."], "members": [{"member": "e⁻ + AlH(vinyl) → Al(vinyl) + H⁻ (X = H)", "ωB97M-V": 1.06, "PBE0-D3(BJ)": 1.42, "r²SCAN-D4": 1.52, "B2GP-PLYP-D3(BJ)": 1.43, "CCSD(T)": 1.21}, {"member": "e⁻ + AlMe(vinyl) → Al(vinyl) + CH3⁻ (X = Me)", "ωB97M-V": 1.69, "PBE0-D3(BJ)": 2.03, "r²SCAN-D4": 2.12, "B2GP-PLYP-D3(BJ)": 1.89, "CCSD(T)": 1.76}, {"member": "e⁻ + Al(vinyl)2 → Al(vinyl) + C2H3⁻ (X = vinyl, vinyl)", "ωB97M-V": 1.4, "PBE0-D3(BJ)": 1.79, "r²SCAN-D4": 1.88, "B2GP-PLYP-D3(BJ)": 1.69, "CCSD(T)": 1.54}, {"member": "e⁻ + Al(vinyl)Cl → Al(vinyl) + Cl⁻ (X = Cl)", "ωB97M-V": -0.13, "PBE0-D3(BJ)": 0.17, "r²SCAN-D4": 0.33, "B2GP-PLYP-D3(BJ)": 0.07, "CCSD(T)": -0.01}], "agreement": {"margin": 0.05, "all methods": {"on_each_member's_sign": {"agree": 3, "disagree": 1}, "on_each_pair's_order": {"agree": 6, "disagree": 0}}, "PBE0-D3(BJ) against ωB97M-V": {"on_each_member's_sign": {"agree": 3, "disagree": 1}, "on_each_pair's_order": {"agree": 6, "disagree": 0}, "mean_difference": 0.347, "mean_absolute_difference_as_percent_of_the_mean_size": 32.5, "mean_absolute_difference_in_changes_between_members_as_percent_of_their_mean_size": 5.0}, "r²SCAN-D4 against ωB97M-V": {"on_each_member's_sign": {"agree": 3, "disagree": 1}, "on_each_pair's_order": {"agree": 6, "disagree": 0}, "mean_difference": 0.458, "mean_absolute_difference_as_percent_of_the_mean_size": 42.8, "mean_absolute_difference_in_changes_between_members_as_percent_of_their_mean_size": 2.6}, "B2GP-PLYP-D3(BJ) against ωB97M-V": {"on_each_member's_sign": {"agree": 3, "disagree": 1}, "on_each_pair's_order": {"agree": 6, "disagree": 0}, "mean_difference": 0.265, "mean_absolute_difference_as_percent_of_the_mean_size": 24.8, "mean_absolute_difference_in_changes_between_members_as_percent_of_their_mean_size": 10.3}, "CCSD(T) against ωB97M-V": {"on_each_member's_sign": {"agree": 3, "disagree": 0, "too_close_to_tell": 1}, "on_each_pair's_order": {"agree": 6, "disagree": 0}, "mean_difference": 0.12, "mean_absolute_difference_as_percent_of_the_mean_size": 11.2, "mean_absolute_difference_in_changes_between_members_as_percent_of_their_mean_size": 4.5}}}, {"quantity": "the threshold at 0 K of dissociative ionisation, in eV", "methods_and_checks": ["A threshold is the least energy that an electron has to bring for the parts at rest, with no barrier or resonance calculated, and a negative one means that the step gives out energy. Single points in PySCF, in a triple-zeta basis with diffuse functions (quadruple zeta for CCSD(T)), on ωB97X-D3(BJ) structures, with a shared spin–orbit shift and, unless the value is vertical, zero-point energy. A member may never have been made. Each ion has the lowest form that any start reached. Other isomers weren't searched for, and may lie lower. The check that follows covers only the members that are marked as within it. On 16 measured thresholds of dissociative ionisation (of halomethanes, three hydrides and three carbonyls), ωB97M-V is off by a mean of 0.25 eV (2.1%), which passes the limit of 3% that was set beforehand, as do its trends."], "members": [{"member": "e⁻ + AlH(vinyl) → Al(vinyl)⁺ + H + 2 e⁻ (X = H)", "ωB97M-V": 9.63, "PBE0-D3(BJ)": 9.69, "r²SCAN-D4": 9.79, "B2GP-PLYP-D3(BJ)": 9.67, "CCSD(T)": 9.84}, {"member": "e⁻ + AlMe(vinyl) → Al(vinyl)⁺ + CH3 + 2 e⁻ (X = Me)", "ωB97M-V": 9.55, "PBE0-D3(BJ)": 9.65, "r²SCAN-D4": 9.58, "B2GP-PLYP-D3(BJ)": 9.57, "CCSD(T)": 9.73}, {"member": "e⁻ + Al(vinyl)2 → Al(vinyl)⁺ + C2H3 + 2 e⁻ (X = vinyl, vinyl)", "ωB97M-V": 9.91, "PBE0-D3(BJ)": 10.01, "r²SCAN-D4": 9.93, "B2GP-PLYP-D3(BJ)": 10.02, "CCSD(T)": 10.12}, {"member": "e⁻ + Al(vinyl)Cl → Al(vinyl)⁺ + Cl + 2 e⁻ (X = Cl)", "ωB97M-V": 11.26, "PBE0-D3(BJ)": 11.38, "r²SCAN-D4": 11.5, "B2GP-PLYP-D3(BJ)": 11.31, "CCSD(T)": 11.43}], "agreement": {"margin": 0.05, "all methods": {"on_each_member's_sign": {"agree": 4, "disagree": 0}, "on_each_pair's_order": {"agree": 5, "disagree": 0, "too_close_to_tell": 1}}, "PBE0-D3(BJ) against ωB97M-V": {"on_each_member's_sign": {"agree": 4, "disagree": 0}, "on_each_pair's_order": {"agree": 5, "disagree": 0, "too_close_to_tell": 1}, "mean_difference": 0.095, "mean_absolute_difference_as_percent_of_the_mean_size": 0.9, "mean_absolute_difference_in_changes_between_members_as_percent_of_their_mean_size": 3.3}, "r²SCAN-D4 against ωB97M-V": {"on_each_member's_sign": {"agree": 4, "disagree": 0}, "on_each_pair's_order": {"agree": 6, "disagree": 0}, "mean_difference": 0.112, "mean_absolute_difference_as_percent_of_the_mean_size": 1.1, "mean_absolute_difference_in_changes_between_members_as_percent_of_their_mean_size": 14.6}, "B2GP-PLYP-D3(BJ) against ωB97M-V": {"on_each_member's_sign": {"agree": 4, "disagree": 0}, "on_each_pair's_order": {"agree": 6, "disagree": 0}, "mean_difference": 0.055, "mean_absolute_difference_as_percent_of_the_mean_size": 0.5, "mean_absolute_difference_in_changes_between_members_as_percent_of_their_mean_size": 5.2}, "CCSD(T) against ωB97M-V": {"on_each_member's_sign": {"agree": 4, "disagree": 0}, "on_each_pair's_order": {"agree": 6, "disagree": 0}, "mean_difference": 0.192, "mean_absolute_difference_as_percent_of_the_mean_size": 1.9, "mean_absolute_difference_in_changes_between_members_as_percent_of_their_mean_size": 2.8}}}, {"quantity": "the threshold at 0 K of dissociative attachment, with the electron on what remains, in eV", "methods_and_checks": ["A threshold is the least energy that an electron has to bring for the parts at rest, with no barrier or resonance calculated, and a negative one means that the step gives out energy. Single points in PySCF, in a triple-zeta basis with diffuse functions (quadruple zeta for CCSD(T)), on ωB97X-D3(BJ) structures, with a shared spin–orbit shift and, unless the value is vertical, zero-point energy. A member may never have been made. Each ion has the lowest form that any start reached. Other isomers weren't searched for, and may lie lower. Thresholds of attachment aren't checked against measurements."], "members": [{"member": "e⁻ + AlH(vinyl) → Al(vinyl)⁻ + H (X = H)", "ωB97M-V": 1.83, "PBE0-D3(BJ)": 1.72, "r²SCAN-D4": 1.79, "B2GP-PLYP-D3(BJ)": 1.87, "CCSD(T)": 1.79}, {"member": "e⁻ + AlMe(vinyl) → Al(vinyl)⁻ + CH3 (X = Me)", "ωB97M-V": 1.76, "PBE0-D3(BJ)": 1.68, "r²SCAN-D4": 1.58, "B2GP-PLYP-D3(BJ)": 1.77, "CCSD(T)": 1.67}, {"member": "e⁻ + Al(vinyl)2 → Al(vinyl)⁻ + C2H3 (X = vinyl, vinyl)", "ωB97M-V": 2.11, "PBE0-D3(BJ)": 2.04, "r²SCAN-D4": 1.93, "B2GP-PLYP-D3(BJ)": 2.22, "CCSD(T)": 2.07}, {"member": "e⁻ + Al(vinyl)Cl → Al(vinyl)⁻ + Cl (X = Cl)", "ωB97M-V": 3.47, "PBE0-D3(BJ)": 3.41, "r²SCAN-D4": 3.49, "B2GP-PLYP-D3(BJ)": 3.51, "CCSD(T)": 3.38}], "agreement": {"margin": 0.05, "all methods": {"on_each_member's_sign": {"agree": 4, "disagree": 0}, "on_each_pair's_order": {"agree": 5, "disagree": 0, "too_close_to_tell": 1}}, "PBE0-D3(BJ) against ωB97M-V": {"on_each_member's_sign": {"agree": 4, "disagree": 0}, "on_each_pair's_order": {"agree": 5, "disagree": 0, "too_close_to_tell": 1}, "mean_difference": -0.08, "mean_absolute_difference_as_percent_of_the_mean_size": 3.5, "mean_absolute_difference_in_changes_between_members_as_percent_of_their_mean_size": 3.0}, "r²SCAN-D4 against ωB97M-V": {"on_each_member's_sign": {"agree": 4, "disagree": 0}, "on_each_pair's_order": {"agree": 6, "disagree": 0}, "mean_difference": -0.095, "mean_absolute_difference_as_percent_of_the_mean_size": 4.6, "mean_absolute_difference_in_changes_between_members_as_percent_of_their_mean_size": 13.7}, "B2GP-PLYP-D3(BJ) against ωB97M-V": {"on_each_member's_sign": {"agree": 4, "disagree": 0}, "on_each_pair's_order": {"agree": 6, "disagree": 0}, "mean_difference": 0.05, "mean_absolute_difference_as_percent_of_the_mean_size": 2.2, "mean_absolute_difference_in_changes_between_members_as_percent_of_their_mean_size": 5.5}, "CCSD(T) against ωB97M-V": {"on_each_member's_sign": {"agree": 4, "disagree": 0}, "on_each_pair's_order": {"agree": 6, "disagree": 0}, "mean_difference": -0.065, "mean_absolute_difference_as_percent_of_the_mean_size": 2.8, "mean_absolute_difference_in_changes_between_members_as_percent_of_their_mean_size": 3.7}}}]}